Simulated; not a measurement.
{"formula": "CsTa(PO4)2", "space_group": "C2/m", "property": "band gap", "method": {"name": "HSE06, without phonons or spin–orbit coupling, but for the values that name the coupling", "program": "dft"}, "notes": ["The change that spin–orbit coupling makes to the gap is from HSE06 made self-consistent with it.", "Coordinates of k are in the reciprocal axes of the conventional cell."], "structure": {"cell": {"a": 8.737, "b": 5.246, "c": 8.879, "beta": 93.39}, "sites": [["Cs", "2a", 0, 0, 0], ["Ta", "2c", 0, 0, 0.5], ["P", "4i", 0.3563, 0, 0.6922], ["O", "4i", 0.2113, 0, 0.5813], ["O", "4i", 0.322, 0, 0.8531], ["O", "8j", 0.0486, 0.2636, 0.3521]], "relaxed_in": "r²SCAN", "starting_structure": "a calculated one from the Materials Project"}, "values": {"band_gap_eV": 5.12, "gap_type": "indirect", "valence_top_at": "zone-boundary point k = (1, 0, −0.5)", "conduction_bottom_at": "Γ", "least_direct_gap_eV": 5.21, "least_direct_gap_at": "zone-boundary point k = (0, 0, 0.5)", "band_gap_with_spin_orbit_eV": 5.04, "least_direct_gap_with_spin_orbit_eV": 5.13}, "ground_state": {"method": "r²SCAN", "program": "dft", "energy_above_hull_meV_per_atom": 0, "band_gap_eV": 3.98, "band_gap_with_spin_orbit_eV": 3.9, "magnetic_order": "none"}, "notes_on_the_results": {"on_the_method": {"known_error": "In our tests on 35 oxides of early transition metals to which it gave over 4 eV, HSE06's gap was always wider than the measured one, mostly an edge of absorption, by 1.0 eV on average."}}, "run_times": {"this_property": ["HSE06 single point with band energies (12 atoms, 30 k-points, bands at 4 k-points): 14 s on 16 vCPUs (AMD EPYC).", "HSE06 single point (12 atoms, 24 k-points): 10 s on 16 vCPUs (AMD EPYC).", "HSE06+SOC single point (12 atoms, 24 k-points): 42 s on 16 vCPUs (AMD EPYC).", "Together these used 18 vCPU-minutes."]}}